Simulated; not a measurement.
{"formula": "Pd3Pt3Ag2", "space_group": "C2/m", "property": "electric field gradients and quadrupole couplings", "method": {"name": "r²SCAN", "program": "our DFT code", "known_error": "These runs use's own PAW data, which differ from the ground state's."}, "notes": ["The gradients are for atoms at rest. Vzz is the tensor's principal value of largest size. A coupling is the size of eQVzz/h, for the isotope's tabulated quadrupole moment Q (Stone, IAEA, INDC(NDS)-0833, 2021). A site's number counts its element's sites in the structure's order.", "Spin–orbit coupling is left out, which can move the gradients at and beside Pt. In our tests it moved some heavy elements' by next to nothing, and Bi's in Bi₂Se₃ by over half."], "caution": "Some of these results are doubtful; see the notes after them.", "structure": {"cell": {"a": 5.556, "b": 11.144, "c": 4.869, "beta": 124.31}, "sites": [["Pd", "2a", 0, 0, 0], ["Pd", "4h", 0, 0.1259, 0.5], ["Pt", "2b", 0, 0.5, 0], ["Pt", "4h", 0, 0.3816, 0.5], ["Ag", "4g", 0, 0.2497, 0]], "relaxed_in": "r²SCAN", "starting_structure": "a calculated one from the Alexandria database"}, "values": {"sites": {"Pd1": {"Vzz_1e21_V_per_m2": 1.14, "asymmetry": 0.05, "isotope": "105Pd", "quadrupole_coupling_size_MHz": 18.2, "highest_NQR_line_MHz": 5.45}, "Pd2": {"Vzz_1e21_V_per_m2": -3.69, "asymmetry": 0.33, "isotope": "105Pd", "quadrupole_coupling_size_MHz": 58.9, "highest_NQR_line_MHz": 17.3}, "Pt1": {"Vzz_1e21_V_per_m2": 3.93, "asymmetry": 0.01, "Vzz_axis": "at 32° to its shortest bond (to Pt)"}, "Pt2": {"Vzz_1e21_V_per_m2": -3.45, "asymmetry": 0.2, "Vzz_axis": "at 90° to its shortest bond (to Pt)"}, "Ag": {"Vzz_1e21_V_per_m2": 2.45, "asymmetry": 0.09}}}, "ground_state": {"method": "r²SCAN", "program": "our DFT code", "energy_above_hull_meV_per_atom": 45, "magnetic_order": "none"}, "notes_on_the_results": {"notes": ["By Löwdin's projections in our DFT code, Pt1's d orbitals hold 9.02 electrons, and dxy + dx²−y² − (dxz + dyz)/2 − dz² is +0.13, with z along the axis of Vzz; Pt2's d orbitals hold 9.04 electrons, and dxy + dx²−y² − (dxz + dyz)/2 − dz² is −0.10, with z along the axis of Vzz. These counts move charge from anions to cations, so they compare only between sites with like neighbours, and to about 0.03 electron. A positive imbalance makes Vzz more positive, but uneven p orbitals, which aren't counted, often outweigh it.", "The gradient at Pd1, Pd2, Pt1 and Pt2 is what is left of large parts that cancel. In our repeats of gradients over 0.3 × 10²¹ V/m² that passed our other checks, our DFT code's and VASP's sizes differed by over a quarter at 3 of 36 sites of Pd.", "At Pd1, Pd2 and Ag, a coarser mesh of k-points may change the gradient by up to a quarter, or by 0.04 × 10²¹ V/m² where it is small.", "We haven't compared a gradient at Pt1 and Pt2 with measurement, so the known error doesn't cover it."]}, "run_times": {"this_property": ["Our DFT code, r²SCAN single point with electric field gradients (8 atoms, 3,264 k-points): 40 s on 16 vCPUs (Intel Xeon).", "Our DFT code, r²SCAN single point with electric field gradients on a coarser k-mesh as a check (8 atoms, 1,536 k-points): 2.8 min on 4 vCPUs (Intel Xeon).", "Our DFT code, r²SCAN single point (8 atoms, 720 k-points): 17 s on 16 vCPUs (AMD EPYC).", "Together these used 26 vCPU-minutes."]}}